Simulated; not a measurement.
{"formula": "CrTe3", "space_group": "P2_1/c", "property": "band gap and magnetic moments under pressure", "method": {"name": "r²SCAN+rVV10, from cells of slightly less and more volume with the shape and atoms relaxed, at 0 K", "program": "dft", "known_error": "In our tests of r²SCAN on nine mostly stiff crystals without moments, the gap's dE/d ln V was on average 1.0 eV from the measured one and its dE/dP 7 meV per GPa, though a soft crystal's error per GPa can be many times that, and those tests say nothing of a magnet's slopes."}, "notes": ["Its molecules, chains or layers are only weakly bound to one another, so the modulus, and any slope per GPa, is rough.", "The slopes leave out spin–orbit coupling, which can change them.", "The remaining notes are on the crystal's structure and ground state.", "Without a U, the gap in r²SCAN+rVV10 of a compound with moments on an open d shell can be several times too narrow.", "r²SCAN+rVV10 can choose the wrong magnetic order, or give one to a crystal that really has none."], "values": {"gap_slope_with_pressure_meV_per_GPa": -140, "gap_slope_with_log_volume_eV": 3.46, "least_direct_gap_slope_with_log_volume_eV": 3.06, "log_moment_slope_with_log_volume": 0.32, "hydrostatic_bulk_modulus_GPa": 24.6}, "structure": {"cell": {"a": 7.976, "b": 11.46, "c": 11.642, "beta": 118.61}, "sites": [["Cr", "4e", 0.0027, 0.0001, 0.1739], ["Cr", "4e", 0.0181, 0.216, 0.506], ["Te", "4e", 0.2077, 0.6164, 0.2344], ["Te", "4e", 0.2119, 0.617, 0.9042], ["Te", "4e", 0.2169, 0.5938, 0.5701], ["Te", "4e", 0.2589, 0.174, 0.9323], ["Te", "4e", 0.2591, 0.1777, 0.2393], ["Te", "4e", 0.3037, 0.0524, 0.6004]], "relaxed_in": "r²SCAN+rVV10", "starting_structure": "a calculated one from the Materials Project"}, "ground_state": {"method": "r²SCAN+rVV10", "program": "dft", "energy_above_hull_meV_per_atom": 2, "band_gap_eV": 0.46, "band_gap_with_spin_orbit_eV": 0.44, "magnetic_order": "antiferromagnetic"}, "notes_on_the_results": {"notes": ["With 2% less and more volume (steps of 0.02 in ln V), and the shape and atoms relaxed, in the same magnetic order, the pressure changes by +0.54 and −0.44 GPa, which is a bulk modulus of 24.6 GPa. Each 1% of volume changes a by 0.58%, b by 0.21% and c by 0.10%, and the angles too.", "The r²SCAN+rVV10 gap changes by −72 meV when squeezed and by +66 meV when stretched, so dE/d ln V is 3.46 eV and dE/dP is −140.4 meV per GPa.", "The least direct gap changes by −64 meV when squeezed and by +58 meV when stretched, so its dE/d ln V is 3.06 eV and its dE/dP is −124.1 meV per GPa.", "The integral of the spin density's size, which is 0.98 μB per atom, changes by −0.67% when squeezed and by +0.60% when stretched, so d ln m/d ln V is 0.32."]}, "run_times": {"this_property": ["r²SCAN+rVV10 relaxation in a fixed cell, 9 runs (64 atoms, 24 k-points, spin-polarised): from 2.1 min (3 steps) to 4.1 min (5 steps) on 16 vCPUs (AMD EPYC), summing to 27 min.", "r²SCAN+rVV10 single point with band energies, 3 runs (64 atoms, 24 k-points, spin-polarised): from 2.8 min to 3.1 min (both of those: bands at 28 k-points) on 16 vCPUs (AMD EPYC), summing to 8.9 min.", "Together these used 9.6 vCPU-hours."]}}